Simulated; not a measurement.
{"formula": "C14H20ClIrN2S", "space_group": "P-1", "property": "refractive index and optical absorption", "method": {"name": "r²SCAN+rVV10 by independent particles, moved to HSE06's gap, without excitons, local fields, phonons or spin–orbit coupling", "program": "dft", "known_error": "In our tests on three crystals of molecules or rare-gas atoms the refractive index was 6 to 9% too high, partly because their relaxed cells are denser than the measured ones."}, "notes": ["If p, d or f levels of Ir form a band edge, spin–orbit coupling mixes them, which can brighten a weak or forbidden transition, though not one that parity forbids, and can shrink the spread between polarisations.", "If this gap lies between the filled and the empty d levels of Ir, excitations within that shell can absorb light far below it.", "The onsets rest on HSE06's gap, which is too narrow in such crystals, and leave out excitons, which lower a real edge and so take back much of that error, or reverse it. In our two tests, that gap lay 0.3 and 0.4 eV above the measured edge of absorption.", "Coordinates of k are in the reciprocal axes of the conventional cell.", "The remaining notes are on the crystal's structure and ground state.", "In a crystal of molecules, the gap in r²SCAN+rVV10 was typically 35 to 45% narrower than by G₀W₀ in our tests."], "caution": "Some of these results are doubtful; see the notes after them.", "structure": {"cell": {"a": 7.188, "b": 8.111, "c": 12.413, "alpha": 82.5, "beta": 80.97, "gamma": 89.25}, "sites": [["N", "2i", 0.1223, 0.2972, 0.1503], ["N", "2i", 0.2268, 0.5248, 0.0198], ["H", "2i", 0.0029, 0.6613, 0.2454], ["H", "2i", -0.0514, 0.7693, 0.6361], ["H", "2i", -0.0604, 0.4233, 0.3879], ["H", "2i", 0.1057, 0.8944, 0.0971], ["H", "2i", 0.1704, 0.0317, 0.618], ["H", "2i", 0.1724, 0.7241, 0.6742], ["H", "2i", 0.1284, 0.7829, 0.42], ["H", "2i", 0.2079, 0.0386, 0.8015], ["H", "2i", 0.1736, 0.317, 0.5639], ["H", "2i", 0.3264, 0.8464, 0.0223], ["H", "2i", 0.1199, 0.8379, 0.9628], ["H", "2i", 0.1938, 0.9565, 0.2545], ["H", "2i", 0.3002, 0.5662, 0.9423], ["H", "2i", 0.3246, 0.8471, 0.4708], ["H", "2i", 0.2935, 0.5452, 0.3679], ["H", "2i", 0.4139, 0.0107, 0.5829], ["H", "2i", 0.3098, 0.0738, 0.332], ["H", "2i", 0.3705, 0.2658, 0.4725], ["H", "2i", 0.3935, 0.5114, 0.5968], ["H", "2i", 0.5126, 0.9984, 0.8587], ["Ir", "2i", 0.4252, 0.3133, 0.781], ["C", "2i", 0.0363, 0.6699, 0.6685], ["C", "2i", 0.0539, 0.4038, 0.2197], ["C", "2i", 0.0644, 0.5764, 0.1896], ["C", "2i", 0.1534, 0.6369, 0.0859], ["C", "2i", 0.1766, 0.8143, 0.0401], ["C", "2i", 0.2123, 0.358, 0.0512], ["C", "2i", 0.3055, 0.0889, 0.6223], ["C", "2i", 0.2792, 0.8098, 0.3974], ["C", "2i", 0.3295, 0.0859, 0.7421], ["C", "2i", 0.316, 0.2661, 0.5604], ["C", "2i", 0.3103, 0.9525, 0.3016], ["C", "2i", 0.3821, 0.6525, 0.3692], ["C", "2i", 0.4319, 0.3811, 0.6101], ["C", "2i", 0.5091, 0.0639, 0.7766], ["S", "2i", 0.306, 0.2192, 0.9644], ["Cl", "2i", 0.4519, 0.6042, 0.7917]], "relaxed_in": "r²SCAN+rVV10", "starting_structure": "a measured one from the Crystallography Open Database"}, "values": {"refractive_index_at_long_wavelengths": 1.89, "electronic_permittivity": 3.56, "refractive_index_at_589_nm": 1.96, "refractive_index_at_589_nm_by_polarisation": {"at 20° from a": 1.76, "at 26° from b": 1.95, "at 34° from c": 2.13}, "birefringence_at_long_wavelengths": 0.314, "birefringence_at_589_nm": 0.371, "abbe_number": 15, "onset_of_direct_absorption_at_1_per_μm_eV": 3.12, "onset_above_band_gap_eV": 0.06, "onset_of_direct_absorption_at_10_per_μm_eV": 3.5, "direct_absorption_at_589_nm_per_μm": 0, "efficiency_of_an_ideal_solar_cell_0.5_μm_thick_by_direct_absorption_percent": 2.5}, "ground_state": {"method": "r²SCAN+rVV10", "program": "dft", "energy_above_hull_meV_per_atom": 171, "magnetic_order": "none"}, "notes_on_the_results": {"notes": ["Every transition is moved up by 0.93 eV, which makes the least direct gap 3.09 eV, as in HSE06. The band gap in HSE06 is 3.06 eV, and without phonons nothing is absorbed between the two.", "The transition across r²SCAN+rVV10's least direct gap, at a point near k = (0.43, 0.24, −0.14), is weak: its Kane energy 2|p|²/m is 0.02 eV, as a mean over polarisations. The first transition at that point whose mean Kane energy is 1 eV or more lies 1.42 eV higher.", "Some polarisation reaches 1 per μm at 3.09 eV, and at 3.51 eV all of them do, a spread of 0.41 eV. The first polarisation lies at 16° from a and the last at 32° from c, 70° apart. In between, the strongest absorption falls back to 0.01 per μm, at 3.39 eV.", "Up to 10 eV, the mean ε₂, smoothed by 0.1 eV, has 6 peaks, of which the lowest in energy and the most prominent are 1.2 at 3.6 eV, 1.9 at 4.0 eV, 2.7 at 4.5 eV and 3.1 at 6.8 eV.", "Sunlight (AM1.5G) offers 1.5 mA/cm² above the band gap of 3.06 eV, of which a film 500 nm thick on a mirror, with no reflection at its front, absorbs 1.0. With only the radiative loss of a perfect absorber with that gap, a film's efficiency would be 2.5%.", "Spin–orbit coupling, which is left out, narrows the least direct gap by 0.11 eV, and may move the onsets by as much.", "The remaining notes are on the crystal's structure and ground state.", "Its volume ends 7% smaller than in the measured structure from which it began. The calculation leaves out thermal and zero-point expansion."]}, "run_times": {"this_property": ["HSE06 single point with band energies (78 atoms, 12 k-points, bands at 8 k-points): 56 s on 32 vCPUs (Intel Xeon).", "r²SCAN+rVV10 single point with independent-particle optics (78 atoms, 24 k-points, 304 bands, k·p interpolation between the k-points): 42 s on 16 vCPUs (AMD EPYC).", "r²SCAN+rVV10 single point with independent-particle optics (78 atoms, 24 k-points, 1 k-point for the optics, 109 empty bands): 32 s on 16 vCPUs (AMD EPYC).", "Together these used 50 vCPU-minutes."]}}